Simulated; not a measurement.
{"formula": "ScSb3Te6", "space_group": "R-3m", "property": "core-level binding energy in X-ray photoemission", "of": {"line": "Sb 3d5/2"}, "method": {"name": "HSE06 without the valence electrons' spin–orbit coupling, with a core electron taken out of one atom in a supercell of 80 atoms, and the valence electrons relaxed (ΔSCF)", "program": "dft", "known_error": "In our tests without moments, this calculation in HSE06 put 15 measured lines of elements past Ti too low by 0.4 to 2.8 eV, so only differences between one element's crystals should be set against measurements."}, "notes": ["The hole leaves the supercell charged. The DFT code adds 0.07 eV for its periodic images, with the electrons' permittivity of 13.6 to 25.1 that it gives in r²SCAN.", "Counted from the valence band's top, an energy tells as much of that top as of the atom's charge, and a spectrum that is counted from the Fermi level would lie higher.", "If the valence band's top is mainly of the p states of Te, spin–orbit coupling would raise it, and the energy with it, by tenths of an eV.", "The energies are the calculation's own, with no measured line to set their scale. In the supercell, the DFT code's search for a lower state of the electrons was off. Satellites, vibrations and surfaces are left out.", "The remaining notes are on the crystal's structure and ground state.", "Without spin–orbit coupling, a narrow gap in r²SCAN+rVV10 of a compound of Sb, Te, Hg or Tl can be too wide as well as too narrow."], "structure": {"cell": {"a": 8.486, "c": 31.159}, "sites": [["Sc", "6c", 0, 0, 0.3897], ["Sb", "18h", 0.166, 0.834, 0.9348], ["Te", "3a", 0, 0, 0], ["Te", "6c", 0, 0, 0.2133], ["Te", "9e", 0.5, 0, 0], ["Te", "18h", 0.1575, 0.8425, 0.5524]], "relaxed_in": "r²SCAN+rVV10", "starting_structure": "an ordered model of a disordered alloy, made by putting other elements into a structure from the Materials Project or the Crystallography Open Database and relaxing it with the learned potential PET-OMat"}, "values": {"binding_energy_from_the_valence_band_top_eV": 525.8, "counted_from": "the valence band's top"}, "ground_state": {"method": "r²SCAN+rVV10", "program": "dft", "energy_above_hull_meV_per_atom": 8, "magnetic_order": "none"}, "notes_on_the_results": {"notes": ["The same calculation in plain r²SCAN gives 528.39 eV. Part of that difference is the core's own, and alike in all of the element's crystals."]}, "run_times": {"this_property": ["HSE06 single point (20 atoms, 16 k-points): 49 s on 16 vCPUs (AMD EPYC).", "r²SCAN DFPT permittivity and Born charges with their ground state (20 atoms, 108 k-points, 256-point k-mesh for the density and further k-points of its own for the field's response): 7.6 min on 16 vCPUs (AMD EPYC).", "pydefect, image-charge correction: 2 s on 4 vCPUs (AMD EPYC).", "HSE06 ΔSCF core-level binding energy from a ground state and a spin-polarised core-hole run (80 atoms, 4 k-points): 3.1 h on 32 vCPUs (Intel Xeon).", "r²SCAN+rVV10 single point (20 atoms, 16 k-points): 12 s on 4 vCPUs (AMD EPYC).", "r²SCAN single point (20 atoms, 16 k-points): 10 s on 4 vCPUs (AMD EPYC).", "r²SCAN ΔSCF core-level binding energy from a ground state and a spin-polarised core-hole run (80 atoms, 4 k-points): 5.7 min on 16 vCPUs (AMD EPYC).", "Together these used 103 vCPU-hours."]}}